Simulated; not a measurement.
{"formula": "Bi2Ge3O9", "space_group": "P6_3/m", "property": "Bader charges", "method": {"name": "r²SCAN, with Bader's analysis of the density", "program": "our DFT code", "known_error": "In our tests on over 100 crystals, our DFT code's and VASP's mean charges of an element differed by 0.01 e in the median, and by about 0.3 e at most, in perchlorates, where our DFT code's match a calculation with all the electrons."}, "notes": ["A Bader charge is not an oxidation state: in a salt it's usually smaller, and in an alloy it also counts how the atoms share the space.", "Our own script averages the atoms' charges, and gives any maximum of the density on a bond between two like atoms of a non-metal or metalloid to those atoms.", "The values leave out spin–orbit coupling.", "The remaining notes are on the crystal's structure and ground state.", "With spin–orbit coupling a gap in r²SCAN is usually too narrow, so it needn't be nearer the real one than the gap without."], "values": {"mean_charges_e": {"Bi": 2.06, "Ge": 2.49, "O": -1.29}, "mean_basin_volumes_Å3": {"Bi": 19.6, "Ge": 8.0, "O": 15.9}}, "structure": {"cell": {"a": 7.002, "c": 9.903}, "sites": [["Bi", "4f", "1/3", "2/3", 0.0265], ["Ge", "6h", 0.2915, 0.0746, 0.25], ["O", "6h", 0.0663, 0.7999, 0.25], ["O", "12i", 0.0787, 0.6507, 0.603]], "relaxed_in": "r²SCAN", "starting_structure": "a measured one from the Crystallography Open Database"}, "ground_state": {"method": "r²SCAN", "program": "our DFT code", "energy_above_hull_meV_per_atom": 21, "magnetic_order": "none"}, "notes_on_the_results": {"notes": ["The remaining notes are on the crystal's structure and ground state.", "Without spin–orbit coupling, a wide gap in r²SCAN of an oxide of Bi is typically within about 10% of the measured edge of absorption."]}, "run_times": {"this_property": ["Our DFT code, r²SCAN single point with Bader charges (28 atoms, 108 k-points): 16 s on 16 vCPUs (Intel Xeon)."]}}